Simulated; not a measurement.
{"film": "amorphous Ga–Zn oxide (Ga:Zn = 5:1)", "defect": "one added H", "method": "Plane-wave PAW DFT in VASP 6.6.1, with the potentials In_d, Ga_d_GW, Zn, O and H, at 450 eV, in a periodic amorphous cell of about 72 metal atoms, made self-consistent at the one k-point (¼, ¼, ¼). Each run begins with a rough one in PBEsol, which in a charged cell gives a BRMIX warning, as it starts from neutral atoms. Every run is a single point at a structure that r²SCAN relaxed in our DFT code, in a cell that a learned potential had quenched. A defect's structure is a minimum from a search about one site. It needn't be the lowest there, nor its charge the stable one. The cell has one defect for about 100 O, and a uniform background cancels any charge. Its O are matched to the perfect film's by the least movement, which also names any vacant site, and a distance from the defect is from the nearest of that site and its H. r²SCAN and LAK are meta-GGAs, and HSE06 is a screened hybrid. A shift is a core electron's binding energy, as XPS sees it, less its element's mean in the perfect cell. An initial-state shift has no hole, and is that of the depth of r²SCAN's 1s level, for the metals too. A shift with the hole comes from the cost in total energy of taking an electron from one atom's O 1s, In 3d, Ga 2p or Zn 2p shell and out of the cell, while the valence electrons relax, without spin, and the atoms and the other core electrons are held. That cost less the 1s level's depth is set against its mean over eight O, or two atoms of that metal, drawn at random from the perfect cell, and the difference is added to the initial-state shift. A defect's cell is aligned with the perfect one on the levels of the half of the atoms that lie furthest from the defect. The atoms described are any hydroxyl's O, the nearest metal to any H on metal and, where electrons are trapped, the nearby metal or pair of metals whose spheres gain most s electrons in r²SCAN. Beside an H, those must also match the metals that hold the electrons in our DFT code. If that leaves no O or no metal, the most changed one is added, which is that within 4 Å whose 1s level the defect moves most, up or down. In, Ga and Zn count as bonded to O within 2.65, 2.35 and 2.5 Å, and to H within 2.45, 2.2 and 2.25, and H to O within 1.3.", "film's_making": "The film is modelled by 8 cubic, periodic and stoichiometric cells of 174 atoms, with no surface and no hydrogen of their own. A learned potential cooled each from a melt, at 10 K/ps from 1,900 to 700 K, at no pressure. r²SCAN relaxed the cells to zero pressure, though a cube keeps a shear stress of about 1 GPa, and aged them: it put a vacancy (neutral, and +2) or a proton at each O, or a hydride beside each metal atom, relaxed, undid that and relaxed again, and kept any form that was over 0.04 eV lower with no O–O or metal–metal bond. A wider search can still find lower ones. A sputtered or ALD film isn't made so, and its structure may differ.", "known_errors": "An initial-state shift can have the wrong sign beside a defect: in our first 450 or so defects, r²SCAN's hole added 0.4 to 1.0 eV at a hydroxyl, and took 0.3 to 1.0 eV from a metal with trapped electrons, 0.2 ± 0.1 from a hydride's metal and 0.1 ± 0.2 from an O beside a vacancy. Beside a charged defect that was alone, with no free carriers, the shifts would be roughly 0.2 eV higher for each positive charge and lower for each negative one, which can be 100% of them, and that isn't added. The few drawn atoms leave the zero of the shifts with a hole unsure by about 0.04 eV, or 8% of a shift of 0.5 eV. In five defects' cells, a cutoff of 600 eV or four k-points moved r²SCAN's shifts by at most 0.01 eV, or 2% of their mean size. Between gases, such shifts were within about 5% of those of PySCF with all electrons, though each metal had only two or three gases. No larger cell was tried, and no second code has repeated a film.", "lab_check": "Against hydroxyls' measured O 1s shifts in eight crystalline hydroxides and oxyhydroxides, r²SCAN's were 14% (0.16 eV) off on average, mostly too small, which passes our bar of 25%. LAK's and HSE06's were 12% off. In amorphous InGaZnO₄, ZnGa₂O₄ and ZnAl₂O₄, seven separations of O 1s from a metal's line, less the same in that metal's own oxide, were 92% (0.23 eV) off in r²SCAN, which misses that bar, though the sources themselves scatter by 0.1 to 0.3 eV. The shifts of metal–metal bonds in GaSe and InSe had the right sign and were 33% too small, but are too few for a test. No shift at a vacancy or a hydride was checked.", "series": "XPS shifts: added H atoms in amorphous Ga–Zn oxide (Ga:Zn = 5:1)", "cell": {"name": "cell 4, site 169, from a later search", "atoms_with_no_defect": "Ga60 Zn12 O102", "side_Å": 12.78, "film's_density_g/cm³": 5.2}, "charge": "+1", "hydrogen_is": "a hydroxyl", "atoms_within_4_Å_of_the_defect_or_described_below,_by_their_numbers_in_this_cell,_xyz_in_Å": "H 174: 0.00 0.00 0.00; O 169: -0.98 -0.16 0.12; O 120: 1.56 0.12 -0.01; Ga 46: 1.66 1.12 1.54; Ga 37: -1.58 -1.83 0.84; Ga 11: 1.71 0.93 -1.66; Ga 53: -2.44 0.87 0.69; O 127: 0.75 2.51 -0.92; O 103: 0.36 1.05 -2.94; O 98: -1.21 -1.18 2.72; O 87: 2.30 -0.52 2.23; O 115: 0.44 1.62 2.79; Ga 24: 2.96 -1.20 0.65; O 132: -3.23 -0.82 0.90; Ga 59: -0.94 0.54 3.41; O 173: -2.02 -2.84 -0.82; O 119: 2.53 -2.50 -0.54; O 163: -0.54 -3.39 1.07; O 78: -2.21 1.65 2.34; O 160: 2.36 -0.58 -2.79; Zn 67: -0.16 2.89 -2.65; O 129: -3.48 1.75 -0.48; O 124: 2.59 2.69 1.30", "about_this_form": ["The perfect film here is a lower form of the cell, to which the search for this defect led, though the drawn atoms are the first form's.", "The film doesn't go back once this defect is undone, so its changes include a lasting rearrangement."], "atoms": [{"line": "O 1s of atom 169", "is": "a hydroxyl's O", "neighbours_(and_how_many_O_each_metal_has)": "Ga at 1.88 Å (4 O), Ga at 1.91 Å (5 O); H at 0.997 Å", "from_the_defect_Å": 1.0, "in_the_perfect_film": "Ga at 1.86 Å (4 O), Ga at 1.86 Å (4 O), Ga at 1.95 Å (5 O)", "moved_from_there_Å": 0.23, "initial-state_shift_in_r²SCAN_eV": 0.45, "of_which_the_change_from_the_perfect_film_eV": 0.33, "shift_with_the_hole_eV": {"r²SCAN": 1.03, "LAK": 1.11, "HSE06": 1.05}}, {"line": "Zn 2p of atom 67", "is": "the most changed metal within 4 Å", "neighbours": "O at 1.94, 1.99, 2.01, 2.04 and 2.41 Å; nearest metal Ga at 2.77 Å", "from_the_defect_Å": 3.93, "in_the_perfect_film": "O at 1.94, 2.04, 2.13, 2.16 and 2.26 Å; nearest metal Ga at 2.77 Å", "moved_from_there_Å": 0.12, "initial-state_shift_in_r²SCAN_eV": -0.5, "of_which_the_change_from_the_perfect_film_eV": -0.6, "shift_with_the_hole_eV": {"r²SCAN": -0.46, "LAK": -0.5, "HSE06": -0.48}}], "other_atoms_within_4_Å": {"columns": "the atom (and its neighbours), its distance from the defect in Å, its initial-state shift in r²SCAN, and the change in that from the perfect film, in eV", "rows": ["O 120 (Ga3) 1.57 -0.05 0.08", "Ga 46 (4 O) 2.53 0.26 0.45", "Ga 37 (5 O) 2.56 0.22 -0.09", "Ga 11 (5 O, was 4 O) 2.56 -0.64 -0.50", "Ga 53 (4 O) 2.68 0.32 0.08", "O 127 (Ga2Zn) 2.77 -0.78 -0.74", "O 103 (Ga2Zn) 3.14 -0.85 -0.77", "O 98 (Ga3) 3.20 -0.11 0.00", "O 87 (Ga3, was Ga2) 3.24 0.30 0.76", "O 115 (Ga2Zn) 3.25 0.20 0.21", "Ga 24 (5 O) 3.26 -0.49 0.35", "O 132 (Ga3Zn, was Ga3) 3.45 -0.05 -0.01", "Ga 59 (5 O) 3.58 0.29 -0.05", "O 173 (Ga3) 3.58 0.00 0.03", "O 119 (Ga2Zn) 3.59 -0.46 0.22", "O 163 (Ga3) 3.60 -0.07 0.04", "O 78 (Ga3, was Ga4) 3.62 0.74 -0.10", "O 160 (Ga3) 3.70 -0.67 -0.46", "O 129 (Ga2Zn) 3.93 0.15 -0.14", "O 124 (Ga3, was Ga2Zn) 3.95 0.33 0.51"]}, "initial-state_shifts_in_r²SCAN_of_the_cell's_101_O_other_than_a_hydroxyl's": {"mean_change_from_the_perfect_film_of_the_14_within_4_Å_eV": -0.03, "greatest_eV": {"here": 1.08, "at_the_same_sites_in_the_perfect_film": 0.85}, "number_over_+0.8_eV": {"here": 1, "at_the_same_sites_in_the_perfect_film": 1}}, "rough_addition_to_the_shifts_beside_the_defect_if_it_were_alone,_with_no_background_or_free_carriers,_as_a_point_charge_in_the_film's_calculated_static_permittivity_eV": 0.24, "mean_seconds_for_one_hole_on_16_vCPUs,_with_the_last_two_starting_from_r²SCAN's_orbitals": {"the start in PBEsol": 228, "r²SCAN": 323, "LAK": 307, "HSE06": 2258}, "run_times": ["r²SCAN ground state, with core levels and field gradients, in VASP, 2 runs (174 to 175 atoms): 511 to 599 s each on 16 vCPUs (AMD EPYC).", "single points with a core hole in r²SCAN, then LAK, then HSE06, in VASP, 2 runs (175 atoms): 3,054 to 3,182 s each on 16 vCPUs (Intel Xeon).", "LAK ground state, with core levels and field gradients, in VASP (175 atoms): 725 s on 16 vCPUs (AMD EPYC).", "HSE06 ground state, with core levels and field gradients, in VASP (175 atoms): 3,173 s on 16 vCPUs (AMD EPYC)."]}